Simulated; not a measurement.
{"step": "SiCl2I2* → SiClI2* + Cl*", "face": "NiSi(010)", "about": "Part of a network of reactions for the thermal atomic layer deposition of NiSi on itself. The slab was cut from the crystal at rev-vdW-DF2's lattice (a = 5.156, b = 3.364, c = 5.600 Å), and is 6.7 Å thick, with its lowest 40% of atoms held and Ni and Si outermost. In rev-vdW-DF2 its surface energy is 16% above that of the lowest face that was tried, (111), at chemical potentials midway between those of the film's equilibria with its two neighbouring solids. In rev-vdW-DF2's tests of this slab with Cl, CO and an adatom, a finer k-mesh than the energies' moved an energy of adsorption by up to 0.01 eV (0.9%), a wider cell (where the site was the same) by 0.05 eV (3.9%), and more held layers by 0.03 eV (2.3%), where the percentages are of those energies' mean size. Large adsorbates in the wide cell also shift the top atoms sideways, by up to 0.5 Å, which those tests don't cover. ", "method": "Plane-wave PAW DFT in our DFT code. rev-vdW-DF2 made the structures and vibrations, from starts that learned potentials proposed, and r²SCAN+rVV10, optB88-vdW and RPBE are single points on those structures. optB88-vdW is close kin to rev-vdW-DF2, so their agreement shows little, and RPBE has no dispersion, so it binds large fragments too weakly. A star marks what is adsorbed. Each fragment is alone in its cell on a clean face, where a film that grows is crowded and rough. Energies are electronic, with no zero-point energy unless they say so. The slab is Ni40Si40, with its lowest 32 atoms held, in a cell of 1.16 nm² by 25 Å, with a dipole correction. Its k-mesh is 2×2 shifted for structures and 3×3 shifted for energies, which are extrapolated from a Gaussian smearing of 0.2 eV. Each energy had a search for lower electronic states. rev-vdW-DF2's also tested for a magnet, and the other methods have spin only where it found one. Wavenumbers are with the slab held still, so by the reduced mass the stretch of a bond to one of its atoms is too low, by up to about half where that atom is much the lighter. Reactants and products are each at their lowest found, and apart, from runs that aren't among those timed here. For a metal complex that any cycle doses, a whole silane, H2, O2, O3 and N2O, that is only among the forms in which it lands from the gas. Free molecules and solids were relaxed in rev-vdW-DF2 too, in cells and meshes of their own, and each method has one cutoff for them and the slab. Atoms count as bonded within 1.22 times the sum of their covalent radii plus 0.1 Å, and hollows of different stacking aren't told apart.", "search": "The learned potential PET-MAD began 36 scans and 80 guesses with the bonds half made, and refined the lowest. Another learned potential climbed from 32 copies of the lowest tops. DFT tried 2 of the lowest paths, and a lower one may exist. Moves between sites and conformers are taken to be faster than the step. One calculator jumped between all these structures, which is the likely cause of any warning on its trajectory's energy.", "known_errors": ["Against 15 barriers of small molecules on Ru, Rh, Ir and NiAl, derived from measurements (three are those of functionals that match molecular beams, one of them RPBE), the mean absolute error was 0.41 eV (46% of the mean size) in rev-vdW-DF2, 0.50 (55%) in r²SCAN+rVV10, 0.35 (39%) in optB88-vdW and 0.16 (18%) in RPBE. On average rev-vdW-DF2 put the 7 from the gas 0.56 eV (77%) too low, the 5 splittings on the surface 0.29 eV (31%) too low and the 3 recombinations 0.28 eV (22%) too high. In rev-vdW-DF2, 29 differences between them of over 0.2 eV (0.87 on average) were 58% off, and 86% had the right sign. So rev-vdW-DF2 missed our pass mark (0.2 eV and 25%, with differences under 50% off and 85% right in sign). RPBE met it. Trends between faces are barely tested. No measured case had a halogen, a precursor or a large ligand, or was on Mo or a silicide.", "A random 162 steps were searched again on PET-MAD alone, about three times as hard and from another seed. In rev-vdW-DF2 its top was over 0.1 eV lower (about 14% of a typical barrier) in 24, and that much higher in 11. Only 10 of the lower ones were converged saddles that lead to the products, and those were at most 0.5 eV lower.", "As a test of the program alone, VASP made r²SCAN+rVV10 single points on the same structures for 1099 steps of smaller fragments without spin. Its barriers differed from our DFT code's by a mean 0.004 eV (0.6% of their mean size), and by at most 0.03."], "outcome": "On the lowest proposed path DFT couldn't converge this step's saddle, so the barrier is only an estimate, which may be too high or too low. The top is no stationary point: DFT relaxed it with its reacting coordinates held where PET-MAD's path was highest, and with springs on any other bond within the adsorbate that was about to part. ", "reaction_energy_eV": {"rev-vdW-DF2": -1.35, "r²SCAN+rVV10": -1.57, "optB88-vdW": -1.35, "RPBE": -1.13, "range": "0.44 eV, 33% of their mean size (0.22 eV without RPBE)", "signs": "agree"}, "in_rev-vdW-DF2": {"apart": {"SiCl2I2*": "I to 1 Ni; I to 1 Si", "Cl*": "Cl to 1 Si", "SiClI2*": "Si to 1 Si; I to 1 Ni (×2)"}, "at_the_top": {"bonds_to_the_slab_Å": {"I4–Ni(s)": [2.75], "I5–Ni(s)": [2.76]}, "own_bonds_Å": {"Cl1–Si2": 2.06, "Si2–Cl3": 2.12, "Si2–I4": 2.52, "Si2–I5": 2.51}, "bader_charge_e": -0.04, "bader_charges_e": {"Cl1": -0.71, "Si2": 1.92, "Cl3": -0.71, "I4": -0.27, "I5": -0.28}, "work_function_eV": {"clean": 5.01, "with_it": 4.54}, "d_band_centre_of_the_bonded_atoms_when_clean_eV": -1.77, "largest_move_of_a_slab_atom_Å": 0.17, "wavenumbers_cm-1": "19 22 30 41 50 54 80 85 109 115 133 206 349 434 539", "structure_Å": "Cl1 0.00 0.00 5.63; Si2 -0.03 -0.08 3.58; Cl3 1.64 1.04 2.92; I4 0.15 -2.42 2.67; I5 -2.14 0.86 2.59; Ni(s) -0.77 -2.51 0.08; Ni(s) -1.45 0.11 0.03"}}, "notes": ["SiCl2I2* is taken as it lands from the gas, with no full bond from its Si to the slab. A form with one may be much lower, and may be the one in which it lands on another face.", "In RPBE the reactant lies above the free molecule at this structure, so that method's rates here mean little."], "run_times": ["a search for a fragment's poses with the learned potential PET-MAD (85 atoms): 484 s on 16 vCPUs (AMD EPYC).", "a search for a step's saddles with the learned potential PET-MAD (85 atoms): 2,365 s on 16 vCPUs (Intel Xeon).", "rev-vdW-DF2 search for a saddle and its ends in our DFT code, with the learned potential PET-MAD choosing the steps (85 atoms): 11,041 s on 16 vCPUs (Intel Xeon).", "rev-vdW-DF2 relaxation of a slab in our DFT code (80 atoms): 40 s on 16 vCPUs (Intel Xeon).", "rev-vdW-DF2 single point on a slab in our DFT code, with a search for lower electronic states, 3 runs (80 to 85 atoms): 38 to 860 s each on 16 vCPUs (Intel Xeon).", "r²SCAN+rVV10 single point on a slab in our DFT code, with a search for lower electronic states, 2 runs (80 to 85 atoms): 196 to 477 s each on 16 vCPUs (AMD EPYC, Intel Xeon).", "optB88-vdW single point on a slab in our DFT code, with a search for lower electronic states, 2 runs (80 to 85 atoms): 35 to 40 s each on 16 vCPUs (AMD EPYC).", "RPBE single point on a slab in our DFT code, with a search for lower electronic states, 2 runs (80 to 85 atoms): 28 to 84 s each on 16 vCPUs (AMD EPYC, Intel Xeon).", "searches for saddles and their ends with a learned potential, and not DFT (85 atoms): 27 s on one shared H100.", "rev-vdW-DF2 force constants of an adsorbate by finite differences in our DFT code (85 atoms): 1,058 s on 16 vCPUs (Intel Xeon)."]}